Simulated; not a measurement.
{"formula": "CaYNi8C2", "space_group": "P6/mmm", "property": "relaxed structure and formation energy", "method": {"name": "r²SCAN", "program": "dft", "known_error": "On alloys and other crystals with few anions or none in our tests, it missed measured formation enthalpies by 0.05 eV per atom and volumes by 1.5% on average. Its competing phases and elements may have used any of our builds. Put on one zero, their energies agreed within 0.13 meV per atom in nine of ten, but about one magnetic run in fifty ended in another state."}, "notes": ["A learned potential took the relaxation's first steps, and DFT finished it. No distortion of lower symmetry was looked for, except any that an order of spins or orbitals brings, so the crystal may be unstable against one.", "The hull is built from a list of measured and predicted phases of these elements, in the same method. Most of those were relaxed by a learned potential and then loosely by DFT, which in a few left the potential's cell as it was.", "In our tests the cohesive energies of 22 transition metals missed by 0.4 eV per atom on average, and a compound carries its elements' errors in proportion.", "The states at the Fermi level are averaged over about 0.1 eV.", "A label such as Ni1 counts that element's sites, in the structure's order.", "Our list of phases has no other structure of this formula, so none was compared."], "caution": "Some of these results are doubtful; see the notes after them.", "values": {"formation_energy_eV_per_atom": -0.203, "energy_above_hull_meV_per_atom": 34, "cohesive_energy_eV_per_atom": 5.09, "band_gap_eV": 0.0, "states_at_fermi_level_per_eV_per_atom": 0.78, "unenhanced_sommerfeld_coefficient_mJ_per_K2_per_mol_of_atoms": 1.84, "density_g_per_cm3": 7.22, "volume_Å3_per_atom": 11.92, "magnetic_order": "none", "list_of_orders": [{"order": "parallel spins", "energy_meV_per_magnetic_atom": -0.3}, {"order": "no moments", "energy_meV_per_magnetic_atom": 0}], "dimensions_of_bonding": 3, "is_polar": false, "nearest_neighbours_Å": {"Ni–C": 1.94, "Ni–Ni": 2.49, "Ca–Ni": 2.81, "Y–Ni": 2.88}, "neighbours": {"Ca": "12 Ni at 2.81 Å, 6 C at 2.88 Å and 2 Y at 3.33 Å", "Y": "18 Ni (6 at 2.88 and 12 at 3.21 Å) and 2 Ca at 3.33 Å", "Ni1": "9 Ni (6 at 2.49 and 3 at 2.88 Å) and 3 Y at 2.88 Å", "Ni2": "2 C at 1.94 Å (96° apart), 7 Ni (6 at 2.49 and 1 at 2.61 Å), 2 Ca at 2.81 Å and 2 Y at 3.21 Å", "C": "6 Ni at 1.94 Å and 3 Ca at 2.88 Å"}, "lowest_mixture_of_other_formulas": [{"formula": "YNi5", "space_group": "P6/mmm", "share_of_atoms": 0.5, "formation_energy_eV_per_atom": -0.292, "structure_is_from": "the Materials Project"}, {"formula": "CaNiC2", "space_group": "Cc", "share_of_atoms": 0.333, "formation_energy_eV_per_atom": -0.273, "structure_is_from": "our own calculations"}, {"formula": "Ni", "share_of_atoms": 0.167}], "energy_above_that_mixture_meV_per_atom": 34}, "structure": {"cell": {"a": 4.98, "c": 6.663}, "sites": [["Ca", "1a", 0, 0, 0], ["Y", "1b", 0, 0, 0.5], ["Ni", "2d", "1/3", "2/3", 0.5], ["Ni", "6i", 0.5, 0, 0.1956], ["C", "2c", "1/3", "2/3", 0]], "relaxed_in": "r²SCAN", "before_relaxation": {"source": "a calculated one, made by putting other elements into a structure from the Materials Project or the Crystallography Open Database and relaxing it with the learned potential PET-OMat", "space_group": "P6/mmm", "cell": {"a": 5.021, "c": 6.682}, "sites": [["Ca", "1a", 0, 0, 0], ["Y", "1b", 0, 0, 0.5], ["Ni", "2d", "1/3", "2/3", 0.5], ["Ni", "6i", 0.5, 0, 0.1945], ["C", "2c", "1/3", "2/3", 0]]}}, "notes_on_the_results": {"notes": ["Through its 6 C, Ca shares edges with 6 Ca. That count leaves out Y and Ni.", "The formation energy is relative to fcc Ca, hcp Y (ferromagnetic in r²SCAN, unlike the real metal; the moments lower that metal by about 40 meV per Y atom), ferromagnetic fcc Ni and graphite.", "This is the lowest state found from eight collinear starts. The list's distances and energies, per Ni, are from rougher runs with fewer k-points, on the structure relaxed from parallel spins. With the two compared states relaxed and with the full k-points, the lowest of them loses its moments."]}, "run_times": {"relaxation_and_ground_state": ["The learned potential PET-OMat, first guess at the structure, which DFT may not use (12 atoms): 7 s on 4 vCPUs (AMD EPYC).", "r²SCAN single point, 9 runs (12 atoms): from 11 s (294 k-points, light settings) to 42 s (294 k-points, spin-polarised, light settings) on 4 vCPUs (AMD EPYC), summing to 3.0 min.", "r²SCAN single point, 4 runs (spin-polarised): from 19 s (12 atoms, 294 k-points, light settings) to 27 s (12 atoms, 800 k-points) on 16 vCPUs (AMD EPYC), summing to 88 s.", "r²SCAN relaxation (12 atoms, 384 k-points, spin-polarised, 5 steps): 17 s on 16 vCPUs (AMD EPYC).", "r²SCAN single point with band energies (12 atoms, 384 k-points, bands at 146 k-points): 13 s on 16 vCPUs (AMD EPYC).", "Together these used 44 vCPU-minutes."]}}